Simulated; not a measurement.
{"formula": "Ba2Zn2As2O", "space_group": "C2/m", "property": "relaxed structure and formation energy", "method": {"name": "r²SCAN", "program": "dft", "known_error": "On compounds other than oxides and halides in our tests, it missed measured formation enthalpies by 0.06 eV per atom and volumes by 1.6% on average. Its competing phases and elements may have used any of our builds. Put on one zero, their energies agreed within 0.13 meV per atom in nine of ten, but about one magnetic run in fifty ended in another state."}, "notes": ["A learned potential took the relaxation's first steps, and DFT finished it. No distortion of lower symmetry was looked for, except any that an order of spins or orbitals brings, so the crystal may be unstable against one.", "The hull is built from a list of measured and predicted phases of these elements, in the same method. Most of those were relaxed by a learned potential and then loosely by DFT, which in a few left the potential's cell as it was.", "The formation energy is relative to bcc Ba, hcp Zn, black As (not its usual form) and O₂ molecules.", "The gap of an oxide of Zn, Cd, In or tetravalent Sn in r²SCAN is often half the real one."], "structure": {"cell": {"a": 12.228, "b": 4.127, "c": 7.495, "beta": 122.56}, "sites": [["Ba", "4i", 0.4558, 0, 0.7148], ["Zn", "4i", 0.1906, 0, 0.081], ["As", "4i", 0.1907, 0, 0.7293], ["O", "2a", 0, 0, 0]], "relaxed_in": "r²SCAN", "before_relaxation": {"source": "a calculated one, made by putting other elements into a structure from the Materials Project or the Crystallography Open Database and relaxing it with the learned potential PET-OMat", "space_group": "C2/m", "cell": {"a": 12.38, "b": 4.17, "c": 7.59, "beta": 122.58}, "sites": [["Ba", "4i", 0.4552, 0, 0.7155], ["Zn", "4i", 0.1916, 0, 0.081], ["As", "4i", 0.1892, 0, 0.7283], ["O", "2a", 0, 0, 0]]}}, "values": {"formation_energy_eV_per_atom": -1.405, "energy_above_hull_meV_per_atom": 0, "cohesive_energy_eV_per_atom": 3.63, "band_gap_eV": 1.11, "gap_is_direct": false, "least_direct_gap_eV": 1.14, "density_g_per_cm3": 5.95, "volume_Å3_per_atom": 22.77, "magnetic_order": "none", "dimensions_of_bonding": 3, "is_polar": false, "nearest_neighbours_Å": {"Zn–O": 2.07, "Zn–As": 2.48, "Ba–O": 2.81}, "neighbours": {"Ba": "2 O at 2.81 Å (95° apart), 5 As (1 at 3.30, 2 at 3.48 and 2 at 3.49 Å) and 2 Zn at 3.40 Å [1 more As at 4.08 Å]", "Zn": "1 O at 2.07 Å and 3 As (2 at 2.48 and 1 at 2.64 Å) [ZnOAs₃ tetrahedron, angles 105 to 113°]", "As": "3 Zn (2 at 2.48 and 1 at 2.64 Å) and 5 Ba (1 at 3.30, 2 at 3.48 and 2 at 3.49 Å)", "O": "2 Zn at 2.07 Å (180° apart) and 4 Ba at 2.81 Å"}, "shortest_distances_of_other_pairs_Å": {"Zn–Zn": 3.12, "Ba–Ba": 3.8}, "lowest_mixture_of_other_formulas": [{"formula": "Ba3Zn2As2O2", "space_group": "R-3m", "share_of_atoms": 0.643, "formation_energy_eV_per_atom": -1.715, "structure_is_from": "our own calculations"}, {"formula": "BaZn2As2", "space_group": "Pnma", "share_of_atoms": 0.357, "formation_energy_eV_per_atom": -0.84, "structure_is_from": "the Materials Project"}], "energy_above_that_mixture_meV_per_atom": -3}, "notes_on_the_results": {"notes": ["Through its 5 As and 2 O, Ba shares faces with 3 Ba, edges with 5 Ba and 6 Zn, and corners with 6 Ba and 7 Zn. Through its 3 As and 1 O, Zn shares edges with 6 Ba and 2 Zn, and corners with 7 Ba and 3 Zn (Zn–As/O–Zn 112 to 180°).", "Another structure of this formula, one from OQMD in space group P6_3/mmc, lies 1 meV per atom above the crystal, which counts as a tie, and its volume is about 2% larger.", "No moments survive from a start with parallel spins.", "The band gap is indirect, from Γ to the zone-boundary point k = (1, 0, 0). The least direct gap lies at the zone-boundary point k = (1, 0, 0). Here k is in the reciprocal axes of the conventional cell."]}, "run_times": {"relaxation_and_ground_state": ["The learned potential PET-MAD, first guess at the structure, which DFT may not use (7 atoms): 19 s on 4 vCPUs (AMD EPYC).", "r²SCAN single point, 2 runs (7 atoms): 11 s (60 k-points, spin-polarised) and 16 s (240 k-points) on 4 vCPUs (AMD EPYC).", "r²SCAN relaxation (7 atoms, 60 k-points, 6 steps): 11 s on 4 vCPUs (AMD EPYC).", "r²SCAN single point with band energies, 2 runs (7 atoms, 60 k-points): 8 s (bands at 11 k-points) and 16 s (bands at 110 k-points) on 4 vCPUs (AMD EPYC).", "Together these used 5.4 vCPU-minutes."]}}